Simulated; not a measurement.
{"formula": "PdAu2Ge4", "space_group": "P2/m", "property": "optical response and colour of a metal", "method": {"name": "r²SCAN", "program": "dft", "known_error": "In our tests on 21 metals, its reflectance near 633 nm missed the measured one by 4 percentage points in the median, but by 19 to 28 in copper, TiN and AuAl₂, and in an earlier test by 38 in VN."}, "notes": ["The spectrum is that of independent particles, without local fields or spin–orbit coupling. The free electrons' damping isn't calculated, but taken as 0.1 eV. The transitions between bands are smeared by 0.1 eV, and their lifetimes, which would smooth peaks and dips, are left out.", "A reflectance is a flat surface's at normal incidence, and the colour is that of its mirror reflection in daylight. They and ε are means over polarisations. The film is free-standing and has that mean ε, and the sunlight is AM1.5G. The sphere is far smaller than the wavelength, and a value for a range is a mean over photon energy.", "r²SCAN puts the filled d bands of Au too high, so any transitions from them begin too low, in a true metal by some tenths of an eV.", "The lowest plasmon is taken as the first energy at which ε₁ rises through zero with an ε₂ under 2, or under 5 if that zero is sharp. The strongest peak of energy loss can lie far higher. Over 8 eV ε₁ often grazes zero, so the plasmon can be many eV wide, and another zero could have counted. Its energy hasn't been tested against measurement."], "structure": {"cell": {"a": 4.747, "b": 4.156, "c": 7.321, "beta": 106.75}, "sites": [["Pd", "1a", 0, 0, 0], ["Au", "2n", 0.294, 0.5, 0.6053], ["Ge", "2m", 0.4296, 0, 0.8173], ["Ge", "2n", 0.1275, 0.5, 0.2225]], "relaxed_in": "r²SCAN", "starting_structure": "a calculated one from the Alexandria database"}, "values": {"unscreened_plasma_energy_of_free_electrons_eV": 5.18, "least_unscreened_plasma_energy_over_polarisations_eV": 4.13, "polarisation_of_plasmon_and_onset": "in the direction in which the crystal conducts best", "lowest_plasmon_eV": 14.38, "interband_onset_eV": null, "reflectance_percent": {"450 nm": 61, "550 nm": 65, "633 nm": 65, "650 nm": 65}, "permittivity_at_633_nm": {"ε1": -9.6, "ε2": 26}, "interband_ε2": {"0.5 eV": 66, "0.75 eV": 57, "1 eV": 40, "1.25 eV": 33, "1.5 eV": 33, "2 eV": 25, "3 eV": 12, "5 eV": 7.1}, "plasmonic_quality_−ε1/ε2_at_633_nm": 0.37, "colour_CIELAB": {"L*": 85, "a*": -1, "b*": 3, "C*": 4}, "sunlight_absorbed_by_an_opaque_piece_percent": 33, "daylight_through_a_10_nm_film_percent": 19, "width_of_hyperbolic_range_eV": 0.0, "absorption_of_a_small_sphere_in_water_um2_per_um3": {"400 to 700 nm": 15, "700 to 1350 nm": 4.1}, "mean_interband_ε2_from_800_to_2500_nm": 44}, "ground_state": {"method": "r²SCAN", "program": "dft", "energy_above_hull_meV_per_atom": 128, "magnetic_order": "none"}, "notes_on_the_results": {"notes": ["The free electrons' plasma energy is 5.18 eV (5.8 along b, 5.4 at 16° from a and 4.1 at 33° from c). The plasmon is given for light polarised in the direction in which the crystal conducts best. With the transitions between bands, the lowest plasmon lies at 14.38 eV, where that polarisation's ε₁ rises through zero and ε₂, with the free electrons' part, is 1.3.", "For light polarised in the direction in which the crystal conducts best, the ε₂ of the transitions between bands is already over 1 at 0.3 eV, the lowest energy that is looked at, so no onset is given. A clear window, in which it stays under 1 just above the plasmon, is looked for only where the plasmon lies under 5 eV.", "At 633 nm, depending on the polarisation, the reflectance runs from 62 to 69%, a contrast of 7 points.", "The absorption of a small sphere of it in water has no strong, clear peak between 0.5 and 5 eV, but rises to 70 μm² per μm³ by 5 eV. The sphere's plasmon needs ε₁ near −3.5 and a small ε₂."]}, "run_times": {"this_property": ["r²SCAN single point with independent-particle optics (7 atoms, 432 k-points, 216-point k-mesh for the optics, 103 bands, k·p interpolation between the k-points): 75 s on 4 vCPUs (AMD EPYC)."]}}